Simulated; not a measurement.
{"fragment": "cyclo[CCH2CH(O)CHCHCH]", "formula": "C6H6O", "face": "Mo(110)", "about": "Part of a network of reactions for the thermal atomic layer deposition of Mo on itself. The slab was cut from the crystal at rev-vdW-DF2's lattice (a = 3.149 Å), and is 6.7 Å thick, with its lowest 50% of atoms held. In rev-vdW-DF2's tests of this slab with Cl, CO and an adatom, a finer k-mesh than the energies' moved an energy of adsorption by up to 0.03 eV (1.5%), a wider cell (where the site was the same) by 0.02 eV (0.8%), and more held layers by 0.02 eV (0.9%), where the percentages are of those energies' mean size. ", "method": "Plane-wave PAW DFT. rev-vdW-DF2 made the structures and vibrations, from starts that learned potentials proposed, and r²SCAN+rVV10, optB88-vdW and RPBE are single points on those structures. optB88-vdW is close kin to rev-vdW-DF2, so their agreement shows little, and RPBE has no dispersion, so it binds large fragments too weakly. A star marks what is adsorbed. Each fragment is alone in its cell on a clean face, where a film that grows is crowded and rough. Energies are electronic, with no zero-point energy unless they say so. The slab is Mo64, with its lowest 32 atoms held, in a cell of 1.12 nm² by 22.5 Å, with a dipole correction. Its k-mesh is 2×2 shifted for structures and 3×3 for energies, which are extrapolated from a Gaussian smearing of 0.2 eV. Each energy had a search for lower electronic states. rev-vdW-DF2's also tested for a magnet, and the other methods have spin only where it found one. Free molecules and solids were relaxed in rev-vdW-DF2 too, in cells and meshes of their own, and each method has one cutoff for them and the slab. Atoms count as bonded within 1.22 times the sum of their covalent radii plus 0.1 Å, and hollows of different stacking aren't told apart. Wavenumbers are with the slab held still, so by the reduced mass the stretch of a bond to one of its atoms is too low, by up to about half where that atom is much the lighter.", "search": "The learned potential PET-MAD relaxed 112 starts, which were made by docking it at random sites. It then tried 96 changes to the lowest. Another learned potential relaxed 144 more starts. DFT relaxed 5 of the proposed structures.", "known_errors": ["Against 9 binding energies of H, O and small molecules on Ru, Rh and Ir, derived from measurements, the mean absolute error was 0.33 eV (29% of the mean size) in rev-vdW-DF2, 0.49 (43%) in r²SCAN+rVV10, 0.33 (29%) in optB88-vdW and 0.29 (25%) in RPBE. In rev-vdW-DF2, all of them were too strong. RPBE's error is mostly that of NH₃ and two alkanes, which it binds too weakly or not at all. In rev-vdW-DF2, 7 differences between them of over 0.2 eV (0.61 on average) were 25% off, and 100% had the right sign. So rev-vdW-DF2 missed our pass mark (0.2 eV and 25%, with differences under 50% off and 85% right in sign). Trends between faces are barely tested. No measured case had a halogen, a precursor or a large ligand, or was on Mo or a compound.", "A random 75 early fragments were searched again, about three times as hard and from another seed. In rev-vdW-DF2 that found a state over 0.1 eV lower (3% of a mean formation energy) in 6 of them, by at most 0.8 eV. The larger ones among them had had about 50 to 65 starts on PET-MAD, where later ones have 112."], "first_starts_that_became_something_else_on_PET-MAD": {"cyclo[C(O)CH2CCHCHCH]* + H*": 28, "[C]1[CH][CH][CH]2[O][CH]2[CH2]1*": 2, "cyclo[CCCH2CH(O)CHCH]* + H*": 2, "cyclo[CCH(O)CH2CCHCH]* + H*": 1, "others": 6}, "formation_energy_eV": {"reaction": "H2O(g) + 6 CH4(g) → cyclo[CCH2CH(O)CHCHCH]* + 10 H2(g)", "rev-vdW-DF2": 3.83, "r²SCAN+rVV10": 4.38, "optB88-vdW": 3.91, "RPBE": 6.58, "range": "2.75 eV, 59% of their mean size (0.55 eV without RPBE)", "signs": "agree"}, "in_rev-vdW-DF2": {"bonded": "O to 3 Mo; C to 1 Mo (×2); C to 2 Mo; C to 3 Mo", "bonds_to_the_slab_Å": {"O1–Mo(s)": [2.15, 2.18, 2.21], "C4–Mo(s)": [2.36], "C6–Mo(s)": [2.24], "C8–Mo(s)": [2.17, 2.5], "C10–Mo(s)": [2.16, 2.34, 2.44]}, "own_bonds_Å": {"O1–C2": 1.49, "C2–C4": 1.52, "C4–C6": 1.45, "C6–C8": 1.45, "C8–C10": 1.48, "C2–C11": 1.52, "C10–C11": 1.54}, "bader_charge_e": -1.81, "bader_charges_e": {"O1": -1.11, "C2": 0.4, "C4": -0.25, "C6": -0.16, "C8": -0.28, "C10": -0.58, "C11": 0.02}, "work_function_eV": {"clean": 4.84, "with_it": 4.07}, "d_band_centre_of_the_bonded_atoms_when_clean_eV": -0.21, "largest_move_of_a_slab_atom_Å": 0.24, "wavenumbers_cm-1": "155 173 192 239 300 323 346 422 441 493 529 593 650 732 773 799 819 833 869 909 954 977 1003 1032 1089 1124 1186 1219 1230 1269 1319 1333 1415 2659 2907 2942 2945 2995 3039", "poses_and_their_eV_above_it_on_the_structures_mesh": [["O to 3 Mo; C to 1 Mo (×2); C to 2 Mo; C to 3 Mo", 0.0], ["O to 2 Mo; C to 2 Mo (×2); C to 1 Mo (×2); C to 3 Mo", 0.09], ["O to 3 Mo; C to 1 Mo (×2); C to 2 Mo (×2); C to 3 Mo", 0.27], ["O to 2 Mo; C to 2 Mo (×4); H to 1 Mo", 0.43], ["O to 3 Mo; C to 1 Mo; C to 2 Mo (×3)", 0.71]], "structure_Å": "O1 0.00 0.00 1.40; C2 0.75 -0.47 2.60; H3 0.04 -0.44 3.45; C4 1.23 -1.88 2.28; H5 0.53 -2.67 2.60; C6 2.63 -2.23 2.38; H7 2.97 -3.19 2.79; C8 3.56 -1.22 1.92; H9 4.66 -1.35 2.16; C10 2.95 0.09 1.65; C11 1.94 0.47 2.75; H12 1.59 1.52 2.68; H13 2.40 0.35 3.75; Mo(s) -0.38 -1.69 0.07; Mo(s) -1.38 0.98 0.07; Mo(s) 1.47 0.90 0.02; Mo(s) 2.35 -1.78 0.21; Mo(s) 5.12 -1.72 0.04; Mo(s) 4.14 0.96 0.06"}, "run_times": ["a search for a fragment's poses with the learned potential PET-MAD (77 atoms): 379 s on 16 vCPUs (AMD EPYC).", "relaxations with a learned potential, and not DFT (77 atoms): 20 s on one shared H100.", "rev-vdW-DF2 relaxation of a slab, 6 runs (64 to 77 atoms): 29 to 165 s each on 16 vCPUs (AMD EPYC).", "rev-vdW-DF2 single point on a slab, with a search for lower electronic states, 4 runs (64 to 77 atoms): 19 to 434 s each on 16 vCPUs (AMD EPYC).", "r²SCAN+rVV10 single point on a slab, with a search for lower electronic states, 2 runs (64 to 77 atoms): 123 to 208 s each on 16 vCPUs (AMD EPYC).", "optB88-vdW single point on a slab, with a search for lower electronic states, 2 runs (64 to 77 atoms): 37 to 79 s each on 16 vCPUs (AMD EPYC).", "RPBE single point on a slab, with a search for lower electronic states, 2 runs (64 to 77 atoms): 32 to 54 s each on 16 vCPUs (AMD EPYC).", "rev-vdW-DF2 force constants of an adsorbate by finite differences in the DFT code, 3 runs (77 atoms): 438 to 515 s each on 16 vCPUs (AMD EPYC)."]}